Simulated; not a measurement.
{"formula": "BaCo6Ga12", "space_group": "R-3m", "property": "orbital make-up of the electronic states", "method": {"name": "r²SCAN, with Löwdin's projections of the states", "program": "our DFT code", "known_error": "In our tests on 61 crystals, our DFT code and VASP agreed within 0.05 eV on a centre and 1 point on a share nine times in ten, but another choice of orbitals often changes a share by 10 to 60% of itself, and typically moves a centre by 0.1 eV, or by 0.3 for an early metal's d and 0.7 for a metal's p."}, "notes": ["Our DFT code projects the states on free atoms' orbitals, made orthogonal by Löwdin's method, and our own script averages over energy, so counts and shares are approximate.", "A shell's centre is the mean energy of the middle 80% of its filled states, over all its element's atoms, and its marks are the means around their 10% and 90% points. Its count includes its share of the bonds, so a formally empty shell has one too.", "Energies are from the Fermi level, and states are counted down to −12 eV, or −17 for Ba 5p, Ga 4s and Ga 4p. A shell may have gaps between its marks, so its centre is a mean and needn't be a level. Weight in a distant band can pull a mark far out, and the centre too.", "Densities of states are of both spins, and are converged to about 5%, except beside narrow peaks and in dips. Those at the Fermi level are averaged over about 0.1 eV, so beside a steep edge they take in its tail.", "The rest of the states lies in shells that aren't named, such as most elements' outer s, or in no orbital, as between the atoms. Most metals' empty p shells aren't projected on, so their neighbours' counts and shares take in part of that weight.", "The empty d shell of Ba is projected on for the shares, and not for the counts.", "The d shell of Ba is wide enough to take in part of the neighbours' states, so its weight at the Fermi level can be too high.", "These states are calculated without spin–orbit coupling, which would split Ba 5p.", "The remaining notes are on the crystal's structure and ground state.", "r²SCAN puts the magnetic metals Cr, Fe and Co too low in energy beside many of their compounds, so one that has been made can seem unstable, most of all where that element is among its competing phases.", "r²SCAN can give a metal moments that are too large, or that the real one lacks, and can choose the wrong order."], "values": {"filled_shells": {"Ba 5p": {"electrons_per_atom": 5.9, "centre_eV": -13.63, "lower_mark_eV": -13.8, "upper_mark_eV": -12.1}, "Co 3d": {"electrons_per_atom": 8.0, "centre_eV": -1.62, "lower_mark_eV": -3.3, "upper_mark_eV": -0.6}, "Ga 4s": {"electrons_per_atom": 1.1, "centre_eV": -6.38, "lower_mark_eV": -9.9, "upper_mark_eV": -2.4}, "Ga 4p": {"electrons_per_atom": 2.2, "centre_eV": -3.7, "lower_mark_eV": -8.7, "upper_mark_eV": -0.8}}, "states_at_the_fermi_level_per_eV_per_atom": 0.47, "mean_states_per_eV_per_atom_in_ranges_from_the_fermi_level": {"−1.5 to 0 eV": 1.04, "−0.3 to 0 eV": 0.54, "0 to 0.3 eV": 0.34, "0 to 1.5 eV": 0.34}, "shares_at_the_fermi_level_percent": {"Co 3d": 58, "Ga 4p": 29, "Ga 4s": 6, "Ba 5d": 2, "the rest": 5}, "states_at_the_fermi_level_per_eV_per_atom_of_its_element": {"Ba 5d": 0.15, "Co 3d": 0.86, "Ga 4s": 0.047, "Ga 4p": 0.22}}, "structure": {"cell": {"a": 10.96, "c": 8.472}, "sites": [["Ba", "3a", 0, 0, 0], ["Co", "18h", 0.1383, 0.8617, 0.5924], ["Ga", "18g", 0.381, 0, 0.5], ["Ga", "18h", 0.0912, 0.9088, 0.3334]], "relaxed_in": "r²SCAN", "starting_structure": "a guess, made by putting other elements into a known structure and scaling its cell"}, "ground_state": {"method": "r²SCAN", "program": "our DFT code", "energy_above_hull_meV_per_atom": 92, "magnetic_order": "antiferromagnetic"}, "notes_on_the_results": {"notes": ["Within 1.5 eV of the Fermi level the density of states, per eV and atom and averaged over about 0.1 eV, is highest (1.69) at −1.40 eV. It stays above half of that from −2.48 to −0.53 eV, which reaches beyond those 1.5 eV. Within 1.5 eV of the Fermi level it is lowest (0.17) at +0.90 eV."]}, "run_times": {"this_property": ["Our DFT code, r²SCAN single point with density of states, 2 runs (38 atoms, 5×5×5 k-mesh, 8×8×8 k-mesh for the density of states, spin-polarised): 5.8 to 6.8 min each on 16 vCPUs (Intel Xeon).", "Of these, the runs added for the analysis of the shells (methods run: r²SCAN) used 93 vCPU-minutes.", "Of these, the runs added for the analysis of the Fermi level (methods run: r²SCAN) used 1.8 vCPU-hours.", "A calculation may also rest on runs that weren't added for it."]}}